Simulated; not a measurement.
{"formula": "Zn3(PO4)2", "space_group": "P2_1/c", "property": "vacancy", "of": {"defect": "P vacancy", "charge": 0}, "method": {"name": "r²SCAN supercell, relaxed in a fixed cell", "program": "dft", "known_error": "In 25 pure metals the vacancy's energy was 0.3 eV from the measured one on average and up to 1.1 eV off, and five vacancies other than O's in compounds with a gap were 0.2 to 1.1 eV too low; no alloy or metallic compound was checked, and of magnetic compounds only two oxides, whose O vacancies were 0.3 and 0.9 eV too high."}, "notes": ["It is in a supercell of 104 atoms that repeats every 11.3 Å.", "In the compound the chemical potential of P is at most its element's, and wherever it is lower, the vacancy costs less by as much.", "Only the neutral defect was calculated, though in a crystal with a gap a charged one may cost less.", "The remaining notes are on the crystal's structure and ground state.", "The gap in r²SCAN is typically 20 to 30% too narrow, by our tests."], "values": {"formation_energy_with_its_atom_put_in_its_element_eV": 12.57, "the_same_with_no_atom_moved_eV": 16.39, "element_as": "black P (space group Cmce; measured enthalpies usually start from red P or else from white P, which lies higher)", "change_of_net_moment_muB": 1.0}, "structure": {"cell": {"a": 5.042, "b": 8.426, "c": 8.656, "beta": 119.97}, "sites": [["Zn", "2a", 0, 0, 0], ["Zn", "4e", 0.0419, 0.1386, 0.6187], ["P", "4e", 0.3367, 0.6912, 0.3046], ["O", "4e", 0.184, 0.6425, 0.7487], ["O", "4e", 0.1923, 0.5794, 0.1411], ["O", "4e", 0.2753, 0.6315, 0.4503], ["O", "4e", 0.3167, 0.1976, 0.1261]], "relaxed_in": "r²SCAN", "starting_structure": "a calculated one from the Materials Project"}, "ground_state": {"method": "r²SCAN", "program": "dft", "energy_above_hull_meV_per_atom": 0, "magnetic_order": "none"}, "notes_on_the_results": {"notes": ["Relaxing moves the nearest atoms: 4 O by between 0.56 Å inwards and 0.46 Å outwards. That counts only the distance from the site, and the whole move is up to 1.34 Å. The distances that shorten by 0.4 Å or more, to under 3.6 Å, are 1 O–Zn from 3.48 to 1.86 Å, 2 O–O from 2.51 to 1.36 Å, 2 O–Zn from 3.60 to 2.10 Å, 1 Zn–Zn from 4.43 to 2.91 Å, 1 Zn–Zn from 3.61 to 3.20 Å, 1 P–Zn from 4.39 to 3.07 Å and 16 more, which may include new bonds. Further out, 2 Zn move by 1.2 to 1.9 Å.", "The crystal's gap in r²SCAN is 4.30 eV, and the vacancy leaves 4.0 electrons in it, about 0.5 eV above the valence band, and 1.0 empty states in it, about 1.4 eV above the valence band. Further filled levels lie up to about 0.1 eV above the valence band.", "A learned potential (PET-OMat) gave DFT its first guess. It also pushed the atoms around this vacancy to look for other minima, and the lowest that it reached in that way led DFT to the form that counts. Such a search can miss a still lower one. From the undistorted crystal, DFT reached the same energy. Ten further starting structures for DFT had a new bond or two between the vacancy's anions, or one anion moved into the empty site. Those gave no clearly lower form. Also relaxed: the same site from a starting structure with bonded anions, 0.15 eV higher (its largest move is O's 1.55 Å, its shortest new contact is O–O at 1.32 Å and its highest filled level lies about 1.1 eV above the valence band); the same site from a starting structure with bonded anions, 0.18 eV higher (its largest move is O's 1.61 Å, its shortest new contact is O–O at 1.32 Å and its highest filled level lies about 1.2 eV above the valence band); the same site from a starting structure with bonded anions, 0.21 eV higher (its largest move is O's 1.68 Å, its shortest new contact is O–O at 1.41 Å and its highest filled level lies about 0.9 eV above the valence band); the same site from a starting structure with an anion in the empty site, 0.25 eV higher; the same site from a starting structure with an anion in the empty site, 0.71 eV higher; the same site from a starting structure with an anion in the empty site, 0.92 eV higher."]}, "run_times": {"this_property": ["The learned potential PET-OMat, relaxations of a supercell with a vacancy (103 atoms, 1 defect position): 6.2 min on 16 vCPUs (AMD EPYC).", "r²SCAN relaxation in a fixed cell, 25 runs (9 k-points): from 58 s (104 atoms, 6 steps) to 2.9 min (103 atoms, spin-polarised, 12 steps) on 16 vCPUs, summing to 49 min.", "r²SCAN single point, 28 runs: from 9 s (26 atoms, 72 k-points) to 2.1 min (103 atoms, 18 k-points, spin-polarised) on 16 vCPUs (AMD EPYC), summing to 29 min.", "r²SCAN single point (26 atoms, 36 k-points): 12 s on 4 vCPUs (AMD EPYC).", "Together these used 23 vCPU-hours.", "Its runs, timed or not, include those on the perfect crystal, but not any shared ones behind its element's energy."]}}